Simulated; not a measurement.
{"material": "Rh₂Sn on AlGaAs₂(001)", "family": "metallic compounds on III–V and II–VI semiconductors", "design": {"semiconductor": "AlGaAs2", "face": "(001)", "contact": "Rh2Sn"}, "name": "Rh₂Sn on AlGaAs₂(001)", "semiconductor": "AlGaAs2", "semiconductor_face": "(001)", "contact": "Rh2Sn", "contact_structure": "relaxed from COD 1522864", "contact_space_group": "Pnma", "spin": "none, so any magnetic order is left out", "terminating_element": null, "segregated_element": null, "method": "Periodic cells of alternating semiconductor and contact, each with two interfaces and its own orientation of the contact, which takes the strain. The learned potential PET-MAD chose each cell's endings and arrangement. Our DFT code then relaxed all but the semiconductor's middle in r²SCAN (PAW, 480 eV). A barrier joins r²SCAN's Fermi level to the bulk's HSE06 band edges through the electrostatic potential in that middle, with spin–orbit coupling in the valence edge. It and the interface energy are means of the cell's two interfaces. The interface energy is against the bulk semiconductor and the strained contact, whose strain energy is the learned potential's, at the chemical potentials given, which are in the middle of any range that is left free, and against the pure element for any added atoms. That with no reservoir has each cell at the potentials that favour it least, of those that the two crystals allow with the difference between the two mixed elements held as given. A relaxation has settled once its forces are under 0.12 eV/Å and the next step promises under 0.03 eV, or once they are under 0.35 eV/Å and two steps have gained under 0.03 eV.", "check_against_measurements": {"summary": "This method failed its comparison with measurements on such contacts. Against 47 published barriers of cleanly laid contacts on III–V crystals, nearly all pure metals and two on an antimony-covered face, it was 0.30 eV off (root mean square), and 0.19 eV too low on average. The difference between two contacts on one crystal was 0.22 eV off, which is worse than the 0.17 eV of predicting none, though the difference between two semiconductors under one metal did beat that. These compounds, the ordered alloys and interface energies are unchecked. So these values are this method's, and aren't known to be a real contact's.", "properties": {}}, "notes": ["arsenic's chemical potential is against its layers as r²SCAN relaxed them, which lie much further apart than in grey arsenic", "every interface is clean and at 0 K; the search lets the outer 3 to 4 Å of each crystal mix, which for a reactive metal can take up most or all of the contact, as that may be only 11 Å thick", "the search is short and can miss the lowest arrangement, and the barriers have no image lowering or band bending", "the k-mesh is shifted to leave out the zone's centre, so states at a band's very edge aren't sampled; a negative barrier means that the Fermi level lies in the band, and its size is rough", "VASP supplied the band edges' small steps from the k-mesh to the true extrema, and the spin–orbit shift", "the two mixed elements' chemical potentials differ as the energies of formation of AlAs and GaAs do, or as nearly as the contact allows", "AlGaAs₂ is an ordered crystal, which stands for the alloy with equal parts", "a parent compound's calculated gap is 0.2 to 0.4 eV too narrow, so this crystal's is probably narrower than the real alloy's"], "caution": "Some of these results are doubtful; see the notes after them.", "electron_barrier_eV": 1.03, "hole_barrier_eV": 0.71, "hse06_band_gap_eV": 1.74, "interface_energy_J_per_m2": 0.46, "interface_energy_with_no_reservoir_J_per_m2": 0.62, "values_are": "means over the cells", "cells_without_a_result": 0, "barrier_standard_error_eV": 0.1, "barrier_standard_error_is": "from the 0.14 eV by which such a contact's cells usually scatter", "chemical_potentials_against_the_elements_eV": {"Al": -0.79, "Ga": -0.45, "As": -0.45, "Rh": -0.31, "Sn": -0.62}, "cells": [{"contact_face": "(100)", "contact_strains_percent": [-0.2, -5.0], "area_angstrom2": 64.5, "formula": "Al16As32Ga16Rh41Sn20", "electron_barrier_eV": 1.05, "hole_barrier_eV": 0.69, "interface_energy_J_per_m2": 0.34, "rough_electron_barriers_at_the_semiconductors_upper_and_lower_faces_from_the_field_in_its_middle_eV": [1.14, 0.96], "depth_of_the_deepest_atom_whose_bonding_differs_from_the_bulks_angstrom": 4.2, "k_mesh": [4, 4, 1], "largest_force_eV_per_angstrom": 0.031, "relaxation_settled": true, "thickest_mixed_layer_angstrom": 0.7, "contact_atoms": 61, "contact_atoms_over_3.6_angstrom_from_the_semiconductors": 36, "structure_from_the_learned_potential": {"lattice_angstrom": [[8.029, 0.0, 0.0], [0.0, 8.029, 0.0], [0.052, -0.023, 37.28]], "species": ["Rh", "Rh", "Rh", "Rh", "Rh", "Rh", "Sn", "Sn", "Sn", "Sn", "Rh", "Rh", "Rh", "Rh", "Al", "Al", "Al", "Al", "Rh", "As", "As", "As", "As", "Ga", "Ga", "Ga", "Ga", "As", "As", "As", "As", "Al", "Al", "Al", "Al", "As", "As", "As", "As", "Ga", "Ga", "Ga", "Ga", "As", "As", "As", "As", "Al", "Al", "Al", "Al", "As", "As", "As", "As", "Ga", "Ga", "Ga", "Ga", "As", "As", "As", "As", "Al", "Al", "Al", "Al", "As", "As", "As", "As", "Ga", "Ga", "Ga", "Ga", "As", "As", "As", "As", "Rh", "Rh", "Rh", "Rh", "Sn", "Sn", "Sn", "Sn", "Rh", "Rh", "Rh", "Rh", "Rh", "Rh", "Rh", "Rh", "Sn", "Sn", "Sn", "Sn", "Rh", "Rh", "Rh", "Rh", "Rh", "Rh", "Rh", "Rh", "Sn", "Sn", "Sn", "Sn", "Rh", "Rh", "Rh", "Rh", "Rh", "Rh", "Rh", "Rh", "Sn", "Sn", "Sn", "Sn", "Rh", "Rh"], "cartesian_positions_angstrom": [[2.966, 0.033, -13.918], [2.966, 4.0, -13.918], [6.567, 2.016, -12.987], [6.567, 6.031, -12.964], [1.362, 2.018, -12.652], [1.398, 6.032, -12.629], [4.01, 6.032, -12.501], [4.0, 2.017, -12.399], [8.004, 8.023, -11.701], [8.005, 4.041, -11.699], [5.456, 0.021, -11.108], [5.457, 4.011, -11.109], [2.608, 4.028, -11.065], [2.606, 8.039, -11.067], [6.374, 2.017, -10.119], [1.678, 2.019, -10.06], [6.213, 6.031, -10.06], [1.791, 6.034, -10.017], [4.032, 2.013, -9.396], [4.037, 4.528, -9.208], [4.034, 7.535, -9.209], [8.004, 6.028, -8.391], [8.015, 2.012, -8.36], [8.023, 4.023, -7.006], [8.022, 8.031, -7.005], [4.025, 3.329, -7.053], [4.021, 0.695, -7.047], [5.978, 0.021, -5.675], [5.98, 3.994, -5.673], [2.051, 0.02, -5.688], [2.054, 3.995, -5.69], [6.022, 6.022, -4.256], [6.022, 2.007, -4.256], [2.007, 6.022, -4.256], [2.007, 2.007, -4.256], [0.0, 6.022, -2.844], [0.0, 2.007, -2.844], [4.015, 6.022, -2.844], [4.015, 2.007, -2.844], [0.0, 0.0, -1.422], [0.0, 4.015, -1.422], [4.015, 0.0, -1.422], [4.015, 4.015, -1.422], [6.022, 0.0, 0.0], [6.022, 4.015, 0.0], [2.007, 0.0, 0.0], [2.007, 4.015, 0.0], [6.022, 6.022, 1.411], [6.022, 2.007, 1.411], [2.007, 6.022, 1.411], [2.007, 2.007, 1.411], [0.0, 6.022, 2.822], [0.0, 2.007, 2.822], [4.015, 6.022, 2.822], [4.015, 2.007, 2.822], [0.0, 0.0, 4.245], [0.0, 4.015, 4.245], [4.015, 0.0, 4.245], [4.015, 4.015, 4.245], [6.008, -0.004, 5.667], [6.008, 4.011, 5.667], [2.021, -0.004, 5.667], [2.021, 4.011, 5.667], [5.991, 2.003, 7.088], [2.033, 6.018, 7.087], [5.991, 6.018, 7.088], [2.033, 2.003, 7.087], [8.026, 6.013, 8.428], [8.026, 1.998, 8.428], [4.011, 6.014, 8.561], [4.011, 1.999, 8.561], [0.011, 4.004, 9.829], [0.011, 8.019, 9.829], [4.006, 4.005, 10.016], [4.006, 8.02, 10.016], [1.899, 8.019, 11.384], [1.899, 4.004, 11.384], [6.119, 8.015, 11.366], [6.119, 4.001, 11.366], [6.53, 1.994, 12.749], [6.53, 6.009, 12.749], [1.568, 6.01, 12.83], [1.567, 1.996, 12.83], [4.014, 1.994, 13.427], [4.014, 6.008, 13.427], [0.055, 8.017, 13.993], [0.055, 4.003, 13.993], [5.441, 4.002, 14.391], [5.441, 8.016, 14.391], [2.611, 4.0, 14.795], [2.611, 8.014, 14.795], [7.034, 1.993, 15.545], [7.034, 6.007, 15.546], [4.241, 6.008, 16.086], [4.242, 1.994, 16.086], [1.613, 6.007, 16.2], [1.613, 1.992, 16.2], [5.648, 4.001, 17.032], [5.648, 8.015, 17.032], [0.247, 3.999, 17.171], [0.247, 8.014, 17.171], [3.003, 4.001, 17.684], [3.003, 8.015, 17.685], [6.699, 6.007, 18.42], [6.698, 1.993, 18.42], [1.438, 6.009, 18.898], [1.436, 1.994, 18.899], [4.066, 6.009, 19.092], [4.066, 1.994, 19.087], [0.046, 4.003, 19.865], [0.045, 8.014, 19.865], [5.452, 4.002, 20.057], [5.452, 8.014, 20.057], [2.675, 4.004, 20.529], [2.675, 8.013, 20.529], [7.028, 6.006, 21.298], [7.028, 1.992, 21.295], [4.262, 6.008, 21.793], [4.256, 1.993, 21.768], [1.623, 6.007, 21.936], [1.611, 1.993, 21.92], [5.665, 3.993, 22.744], [5.665, 8.023, 22.744], [0.234, 4.006, 22.939], [0.234, 8.007, 22.938]]}, "structure_relaxed_in_r2scan": {"lattice_angstrom": [[8.029, 0.0, 0.0], [0.0, 8.029, 0.0], [0.115, -0.02, 37.285]], "species": ["Rh", "Rh", "Rh", "Rh", "Rh", "Rh", "Sn", "Sn", "Sn", "Sn", "Rh", "Rh", "Rh", "Rh", "Al", "Al", "Al", "Al", "Rh", "As", "As", "As", "As", "Ga", "Ga", "Ga", "Ga", "As", "As", "As", "As", "Al", "Al", "Al", "Al", "As", "As", "As", "As", "Ga", "Ga", "Ga", "Ga", "As", "As", "As", "As", "Al", "Al", "Al", "Al", "As", "As", "As", "As", "Ga", "Ga", "Ga", "Ga", "As", "As", "As", "As", "Al", "Al", "Al", "Al", "As", "As", "As", "As", "Ga", "Ga", "Ga", "Ga", "As", "As", "As", "As", "Rh", "Rh", "Rh", "Rh", "Sn", "Sn", "Sn", "Sn", "Rh", "Rh", "Rh", "Rh", "Rh", "Rh", "Rh", "Rh", "Sn", "Sn", "Sn", "Sn", "Rh", "Rh", "Rh", "Rh", "Rh", "Rh", "Rh", "Rh", "Sn", "Sn", "Sn", "Sn", "Rh", "Rh", "Rh", "Rh", "Rh", "Rh", "Rh", "Rh", "Sn", "Sn", "Sn", "Sn", "Rh", "Rh"], "cartesian_positions_angstrom": [[2.934, 0.014, -13.963], [2.934, 4.01, -13.963], [6.554, 2.012, -13.015], [6.571, 6.027, -12.942], [1.346, 2.012, -12.712], [1.386, 6.027, -12.683], [3.994, 6.027, -12.528], [3.976, 2.012, -12.465], [8.005, 8.036, -11.716], [8.005, 4.017, -11.716], [5.47, 0.057, -11.13], [5.47, 3.966, -11.13], [2.592, 4.002, -11.085], [2.591, 8.051, -11.086], [6.366, 2.012, -10.057], [1.672, 2.012, -10.05], [6.226, 6.026, -10.125], [1.8, 6.026, -10.048], [4.023, 2.011, -9.388], [4.052, 4.552, -9.237], [4.052, 7.5, -9.238], [8.005, 6.025, -8.414], [8.028, 2.01, -8.331], [8.022, 4.028, -7.009], [8.022, 8.02, -7.009], [4.023, 3.389, -7.107], [4.022, 0.63, -7.106], [5.973, 0.018, -5.676], [5.974, 3.997, -5.676], [2.054, 0.018, -5.69], [2.054, 3.997, -5.689], [6.022, 6.022, -4.256], [6.022, 2.007, -4.256], [2.007, 6.022, -4.256], [2.007, 2.007, -4.256], [0.0, 6.022, -2.844], [0.0, 2.007, -2.844], [4.015, 6.022, -2.844], [4.015, 2.007, -2.844], [0.0, 0.0, -1.422], [0.0, 4.015, -1.422], [4.015, 0.0, -1.422], [4.015, 4.015, -1.422], [6.022, 0.0, 0.0], [6.022, 4.015, 0.0], [2.007, 0.0, 0.0], [2.007, 4.015, 0.0], [6.022, 6.022, 1.411], [6.022, 2.007, 1.411], [2.007, 6.022, 1.411], [2.007, 2.007, 1.411], [0.0, 6.022, 2.822], [0.0, 2.007, 2.822], [4.015, 6.022, 2.822], [4.015, 2.007, 2.822], [0.0, 0.0, 4.245], [0.0, 4.015, 4.245], [4.015, 0.0, 4.245], [4.015, 4.015, 4.245], [6.01, -0.004, 5.677], [6.01, 4.011, 5.677], [2.011, -0.004, 5.672], [2.011, 4.011, 5.672], [5.981, 2.003, 7.106], [2.011, 6.018, 7.098], [5.982, 6.018, 7.106], [2.01, 2.003, 7.098], [8.013, 6.015, 8.478], [8.013, 2.0, 8.478], [3.989, 6.014, 8.568], [3.988, 1.999, 8.568], [-0.013, 4.008, 9.897], [-0.012, 8.022, 9.897], [3.954, 4.006, 10.015], [3.954, 8.02, 10.015], [1.906, 8.016, 11.416], [1.906, 4.004, 11.416], [6.033, 8.019, 11.369], [6.033, 4.001, 11.369], [6.524, 1.995, 12.629], [6.519, 6.01, 12.621], [1.62, 6.01, 12.819], [1.621, 1.995, 12.816], [4.065, 1.994, 13.436], [4.064, 6.008, 13.439], [0.068, 8.018, 14.011], [0.068, 3.999, 14.011], [5.486, 4.001, 14.39], [5.486, 8.016, 14.39], [2.648, 3.999, 14.724], [2.648, 8.018, 14.724], [7.093, 1.993, 15.511], [7.098, 6.008, 15.505], [4.273, 6.008, 16.084], [4.272, 1.993, 16.082], [1.654, 6.008, 16.166], [1.652, 1.993, 16.174], [5.69, 3.999, 17.02], [5.69, 8.016, 17.02], [0.261, 4.002, 17.182], [0.261, 8.013, 17.182], [3.03, 4.0, 17.632], [3.03, 8.015, 17.632], [6.711, 6.008, 18.41], [6.713, 1.993, 18.413], [1.462, 6.007, 18.859], [1.454, 1.993, 18.868], [4.081, 6.007, 19.05], [4.076, 1.993, 19.05], [0.057, 4.005, 19.866], [0.057, 8.009, 19.866], [5.485, 3.997, 20.056], [5.485, 8.018, 20.057], [2.696, 4.001, 20.476], [2.696, 8.014, 20.476], [7.043, 6.007, 21.303], [7.062, 1.992, 21.3], [4.262, 6.007, 21.718], [4.272, 1.992, 21.717], [1.641, 6.007, 21.893], [1.643, 1.992, 21.896], [5.685, 4.003, 22.746], [5.685, 8.011, 22.746], [0.244, 4.011, 22.927], [0.244, 8.003, 22.927]]}}, {"contact_face": "(001)", "contact_strains_percent": [2.4, 0.8], "area_angstrom2": 96.7, "formula": "Al29As48Ga24Rh66Sn31", "electron_barrier_eV": 1.01, "hole_barrier_eV": 0.73, "interface_energy_J_per_m2": 0.58, "depth_of_the_deepest_atom_whose_bonding_differs_from_the_bulks_angstrom": 4.2, "k_mesh": [6, 2, 1], "largest_force_eV_per_angstrom": 0.105, "relaxation_settled": true, "thickest_mixed_layer_angstrom": 1.3, "contact_atoms": 97, "contact_atoms_over_3.6_angstrom_from_the_semiconductors": 58, "structure_from_the_learned_potential": {"lattice_angstrom": [[4.015, 4.015, 0.0], [-12.044, 12.044, 0.0], [0.288, -3.784, 39.352]], "species": ["Sn", "Sn", "Sn", "Sn", "Rh", "Rh", "Rh", "Rh", "Rh", "Rh", "Rh", "Sn", "Sn", "Rh", "Sn", "Sn", "Rh", "Rh", "Al", "Al", "Al", "Al", "Rh", "Al", "Al", "Rh", "Rh", "As", "As", "As", "As", "As", "As", "Ga", "Ga", "Ga", "Ga", "Ga", "Ga", "As", "As", "As", "As", "As", "As", "Al", "Al", "Al", "Al", "Al", "Al", "As", "As", "As", "As", "As", "As", "Ga", "Ga", "Ga", "Ga", "Ga", "Ga", "As", "As", "As", "As", "As", "As", "Al", "Al", "Al", "Al", "Al", "Al", "As", "As", "As", "As", "As", "As", "Ga", "Ga", "Ga", "Ga", "Ga", "Ga", "As", "As", "As", "As", "As", "As", "Al", "Al", "Al", "Al", "Al", "Al", "As", "As", "As", "As", "As", "As", "Ga", "Ga", "Ga", "Ga", "Ga", "As", "Ga", "As", "As", "As", "As", "As", "Al", "Al", "Rh", "Rh", "Rh", "Al", "Al", "Rh", "Rh", "Rh", "Sn", "Sn", "Rh", "Sn", "Al", "Rh", "Rh", "Rh", "Rh", "Rh", "Rh", "Sn", "Sn", "Sn", "Sn", "Rh", "Rh", "Rh", "Rh", "Rh", "Rh", "Rh", "Rh", "Sn", "Sn", "Sn", "Sn", "Rh", "Rh", "Rh", "Rh", "Rh", "Rh", "Rh", "Rh", "Sn", "Sn", "Sn", "Sn", "Rh", "Rh", "Rh", "Rh", "Rh", "Rh", "Rh", "Rh", "Sn", "Sn", "Sn", "Sn", "Rh", "Rh", "Rh", "Rh", "Rh", "Rh", "Rh", "Rh", "Sn", "Sn", "Sn", "Sn", "Rh", "Rh", "Rh", "Rh", "Rh", "Rh", "Rh", "Rh"], "cartesian_positions_angstrom": [[-5.475, 10.538, -13.474], [-2.516, 7.485, -13.474], [-8.492, 13.586, -13.413], [0.49, 4.451, -13.359], [-4.716, 5.351, -13.062], [-7.552, 8.43, -13.014], [-10.549, 11.335, -12.98], [-1.676, 2.295, -12.953], [-3.502, 9.612, -11.985], [-6.325, 12.535, -11.955], [-0.548, 6.571, -11.909], [-2.604, 4.443, -11.832], [0.535, 1.466, -11.858], [2.601, 3.664, -11.739], [-5.343, 7.583, -11.775], [-8.325, 10.555, -11.711], [-9.1, 12.931, -10.926], [-0.182, 3.887, -10.773], [-1.53, 8.621, -10.776], [-7.174, 14.562, -10.742], [-4.329, 11.716, -10.726], [1.718, 5.67, -10.459], [-6.062, 9.82, -10.38], [-1.813, 6.207, -9.776], [1.842, 2.674, -9.619], [-3.69, 8.046, -9.575], [-6.309, 6.593, -9.553], [-4.076, 5.706, -8.816], [-8.018, 10.023, -8.766], [-0.286, 2.16, -8.559], [-4.466, 10.124, -8.608], [-8.081, 14.045, -8.537], [0.144, 5.97, -8.427], [-7.98, 11.946, -7.184], [-8.028, 8.177, -7.138], [-0.016, 0.09, -7.143], [-4.018, 7.933, -7.128], [-3.977, 4.002, -7.026], [-0.036, 4.013, -6.991], [-6.016, 12.05, -5.685], [-10.014, 12.044, -5.737], [-2.02, 8.028, -5.685], [-6.014, 8.002, -5.707], [2.021, 4.013, -5.653], [-2.016, 4.033, -5.599], [-6.022, 10.037, -4.256], [-10.037, 10.037, -4.256], [-2.007, 6.022, -4.256], [-6.022, 6.022, -4.256], [2.007, 2.007, -4.256], [-2.007, 2.007, -4.256], [-4.015, 10.037, -2.844], [-8.029, 10.037, -2.844], [0.0, 6.022, -2.844], [-4.015, 6.022, -2.844], [-8.029, 14.051, -2.844], [0.0, 2.007, -2.844], [-8.029, 8.029, -1.422], [-8.029, 12.044, -1.422], [-4.015, 4.015, -1.422], [-4.015, 8.029, -1.422], [0.0, 0.0, -1.422], [0.0, 4.015, -1.422], [-6.022, 12.044, 0.0], [-10.037, 12.044, 0.0], [-2.007, 8.029, 0.0], [-6.022, 8.029, 0.0], [2.007, 4.015, 0.0], [-2.007, 4.015, 0.0], [-6.022, 10.037, 1.411], [-10.037, 10.037, 1.411], [-2.007, 6.022, 1.411], [-6.022, 6.022, 1.411], [2.007, 2.007, 1.411], [-2.007, 2.007, 1.411], [-4.015, 10.037, 2.822], [-8.029, 10.037, 2.822], [0.0, 6.022, 2.822], [-4.015, 6.022, 2.822], [-8.029, 14.051, 2.822], [0.0, 2.007, 2.822], [-8.029, 8.029, 4.245], [-8.029, 12.044, 4.245], [-4.015, 4.015, 4.245], [-4.015, 8.029, 4.245], [0.0, 0.0, 4.245], [0.0, 4.015, 4.245], [-6.019, 12.042, 5.725], [-10.015, 12.01, 5.698], [-2.015, 7.992, 5.654], [-6.029, 8.062, 5.701], [1.999, 4.043, 5.648], [-2.003, 3.99, 5.62], [2.009, 2.032, 7.014], [-1.955, 5.959, 7.024], [-2.122, 10.008, 7.029], [1.968, 6.05, 7.06], [-5.998, 14.032, 7.183], [-5.958, 10.058, 7.208], [-4.027, 5.823, 8.301], [-0.013, 2.112, 8.39], [-8.09, 14.281, 8.48], [-0.008, 6.003, 8.521], [-7.989, 10.014, 8.676], [-3.943, 10.177, 8.67], [-4.185, 7.928, 9.35], [-8.336, 12.206, 9.686], [-0.17, 0.273, 9.94], [0.093, 3.992, 9.945], [-0.082, 8.013, 9.939], [-6.164, 12.055, 11.017], [-7.462, 9.458, 11.154], [-5.614, 7.706, 11.215], [-2.006, 3.938, 11.165], [-10.207, 12.302, 11.29], [1.988, 3.985, 11.594], [-1.751, 7.362, 11.823], [-4.713, 10.385, 12.126], [-7.253, 14.167, 12.219], [-5.009, 13.039, 12.929], [-3.807, 8.22, 12.931], [-9.747, 14.065, 12.952], [-1.993, 10.01, 13.009], [0.92, 6.815, 12.964], [-1.147, 5.318, 13.0], [-6.929, 11.025, 13.21], [1.799, 4.751, 13.934], [-0.186, 2.622, 13.945], [-9.354, 11.62, 14.144], [-1.064, 7.974, 14.088], [-6.279, 8.726, 14.252], [-3.227, 5.707, 14.214], [-4.056, 10.746, 14.411], [-7.262, 13.694, 14.536], [-2.322, 3.584, 15.206], [-5.226, 6.594, 15.314], [-11.388, 12.643, 15.388], [-8.332, 9.651, 15.552], [2.72, 2.774, 15.633], [-0.222, 5.708, 15.582], [-6.162, 11.699, 15.775], [-3.16, 8.643, 15.7], [-2.657, 6.193, 16.605], [-5.604, 9.264, 16.757], [-8.69, 12.316, 16.723], [0.269, 3.243, 16.57], [-0.666, 8.229, 16.962], [-3.622, 11.297, 17.138], [-6.664, 14.314, 17.133], [2.281, 5.238, 16.917], [-2.246, 3.657, 17.957], [-5.204, 6.657, 18.037], [-8.236, 9.725, 18.171], [-11.31, 12.748, 18.018], [-0.346, 5.56, 18.224], [-3.314, 8.57, 18.311], [-6.357, 11.62, 18.365], [-9.39, 14.619, 18.26], [-3.17, 5.688, 19.386], [-6.186, 8.686, 19.443], [-9.272, 11.786, 19.428], [-0.201, 2.748, 19.364], [-1.269, 7.599, 19.605], [-4.307, 10.613, 19.654], [-7.354, 13.674, 19.649], [1.715, 4.633, 19.576], [-2.846, 3.045, 20.577], [-5.859, 6.028, 20.612], [-8.915, 9.059, 20.669], [-11.908, 12.12, 20.619], [-0.836, 5.053, 20.988], [-3.86, 8.056, 21.031], [-6.908, 11.075, 21.062], [-9.88, 14.11, 21.026], [-3.284, 5.614, 22.01], [-6.318, 8.635, 22.053], [-9.351, 11.658, 22.061], [-0.273, 2.602, 22.004], [-1.187, 7.719, 22.247], [-4.225, 10.748, 22.271], [-7.249, 13.765, 22.26], [1.833, 4.703, 22.228], [-2.341, 3.546, 23.29], [-5.345, 6.569, 23.306], [-8.374, 9.594, 23.357], [-11.412, 12.59, 23.379], [-0.219, 5.663, 23.581], [-3.226, 8.713, 23.609], [-6.264, 11.735, 23.64], [-9.283, 14.715, 23.668], [-2.656, 6.284, 24.591], [-5.656, 9.294, 24.607], [-8.708, 12.267, 24.658], [0.317, 3.22, 24.608], [-0.642, 8.264, 24.995], [-3.654, 11.305, 25.0], [-6.692, 14.278, 24.983], [2.317, 5.239, 25.005]]}, "structure_relaxed_in_r2scan": {"lattice_angstrom": [[4.015, 4.015, 0.0], [-12.044, 12.044, 0.0], [0.316, -3.77, 39.384]], "species": ["Sn", "Sn", "Sn", "Sn", "Rh", "Rh", "Rh", "Rh", "Rh", "Rh", "Rh", "Sn", "Sn", "Rh", "Sn", "Sn", "Rh", "Rh", "Al", "Al", "Al", "Al", "Rh", "Al", "Al", "Rh", "Rh", "As", "As", "As", "As", "As", "As", "Ga", "Ga", "Ga", "Ga", "Ga", "Ga", "As", "As", "As", "As", "As", "As", "Al", "Al", "Al", "Al", "Al", "Al", "As", "As", "As", "As", "As", "As", "Ga", "Ga", "Ga", "Ga", "Ga", "Ga", "As", "As", "As", "As", "As", "As", "Al", "Al", "Al", "Al", "Al", "Al", "As", "As", "As", "As", "As", "As", "Ga", "Ga", "Ga", "Ga", "Ga", "Ga", "As", "As", "As", "As", "As", "As", "Al", "Al", "Al", "Al", "Al", "Al", "As", "As", "As", "As", "As", "As", "Ga", "Ga", "Ga", "Ga", "Ga", "As", "Ga", "As", "As", "As", "As", "As", "Al", "Al", "Rh", "Rh", "Rh", "Al", "Al", "Rh", "Rh", "Rh", "Sn", "Sn", "Rh", "Sn", "Al", "Rh", "Rh", "Rh", "Rh", "Rh", "Rh", "Sn", "Sn", "Sn", "Sn", "Rh", "Rh", "Rh", "Rh", "Rh", "Rh", "Rh", "Rh", "Sn", "Sn", "Sn", "Sn", "Rh", "Rh", "Rh", "Rh", "Rh", "Rh", "Rh", "Rh", "Sn", "Sn", "Sn", "Sn", "Rh", "Rh", "Rh", "Rh", "Rh", "Rh", "Rh", "Rh", "Sn", "Sn", "Sn", "Sn", "Rh", "Rh", "Rh", "Rh", "Rh", "Rh", "Rh", "Rh", "Sn", "Sn", "Sn", "Sn", "Rh", "Rh", "Rh", "Rh", "Rh", "Rh", "Rh", "Rh"], "cartesian_positions_angstrom": [[-5.523, 10.515, -13.454], [-2.556, 7.448, -13.495], [-8.544, 13.545, -13.451], [0.435, 4.396, -13.397], [-4.758, 5.312, -13.076], [-7.566, 8.408, -13.025], [-10.623, 11.31, -13.035], [-1.732, 2.244, -13.042], [-3.532, 9.606, -11.976], [-6.331, 12.569, -11.952], [-0.576, 6.534, -11.936], [-2.644, 4.397, -11.854], [0.481, 1.432, -11.869], [2.575, 3.646, -11.762], [-5.371, 7.533, -11.758], [-8.371, 10.543, -11.706], [-9.16, 12.908, -10.993], [-0.256, 3.784, -10.868], [-1.571, 8.525, -10.804], [-7.225, 14.591, -10.744], [-4.318, 11.717, -10.735], [1.582, 5.648, -10.5], [-6.068, 9.816, -10.435], [-1.823, 6.088, -9.779], [1.839, 2.662, -9.631], [-3.723, 8.036, -9.607], [-6.295, 6.465, -9.549], [-4.081, 5.768, -8.684], [-7.966, 10.046, -8.743], [-0.282, 2.189, -8.536], [-4.487, 10.128, -8.621], [-8.072, 14.075, -8.516], [0.142, 5.991, -8.393], [-7.969, 11.983, -7.19], [-8.005, 8.186, -7.148], [-0.001, 0.108, -7.158], [-4.006, 7.876, -7.123], [-3.959, 3.954, -6.982], [0.0, 4.027, -6.977], [-6.003, 12.051, -5.688], [-10.004, 12.045, -5.738], [-2.018, 8.032, -5.675], [-6.009, 8.002, -5.702], [2.048, 4.018, -5.644], [-1.987, 4.038, -5.586], [-6.022, 10.037, -4.256], [-10.037, 10.037, -4.256], [-2.007, 6.022, -4.256], [-6.022, 6.022, -4.256], [2.007, 2.007, -4.256], [-2.007, 2.007, -4.256], [-4.015, 10.037, -2.844], [-8.029, 10.037, -2.844], [0.0, 6.022, -2.844], [-4.015, 6.022, -2.844], [-8.029, 14.051, -2.844], [0.0, 2.007, -2.844], [-8.029, 8.029, -1.422], [-8.029, 12.044, -1.422], [-4.015, 4.015, -1.422], [-4.015, 8.029, -1.422], [0.0, 0.0, -1.422], [0.0, 4.015, -1.422], [-6.022, 12.044, 0.0], [-10.037, 12.044, 0.0], [-2.007, 8.029, 0.0], [-6.022, 8.029, 0.0], [2.007, 4.015, 0.0], [-2.007, 4.015, 0.0], [-6.022, 10.037, 1.411], [-10.037, 10.037, 1.411], [-2.007, 6.022, 1.411], [-6.022, 6.022, 1.411], [2.007, 2.007, 1.411], [-2.007, 2.007, 1.411], [-4.015, 10.037, 2.822], [-8.029, 10.037, 2.822], [0.0, 6.022, 2.822], [-4.015, 6.022, 2.822], [-8.029, 14.051, 2.822], [0.0, 2.007, 2.822], [-8.029, 8.029, 4.245], [-8.029, 12.044, 4.245], [-4.015, 4.015, 4.245], [-4.015, 8.029, 4.245], [0.0, 0.0, 4.245], [0.0, 4.015, 4.245], [-6.018, 12.046, 5.714], [-10.018, 12.015, 5.689], [-2.014, 8.004, 5.648], [-6.025, 8.073, 5.689], [1.998, 4.046, 5.639], [-2.006, 4.003, 5.61], [2.009, 2.034, 7.013], [-1.949, 5.971, 7.025], [-2.116, 10.025, 7.021], [1.961, 6.059, 7.048], [-6.001, 14.04, 7.178], [-5.953, 10.066, 7.201], [-4.025, 5.836, 8.294], [-0.021, 2.124, 8.366], [-8.089, 14.285, 8.484], [-0.002, 6.018, 8.524], [-7.986, 10.035, 8.652], [-3.931, 10.212, 8.66], [-4.159, 7.956, 9.333], [-8.362, 12.215, 9.698], [-0.197, 0.292, 9.924], [0.081, 3.993, 9.938], [-0.092, 8.034, 9.949], [-6.164, 12.053, 11.011], [-7.449, 9.455, 11.111], [-5.596, 7.699, 11.199], [-2.009, 3.94, 11.18], [-10.234, 12.309, 11.269], [1.972, 3.98, 11.566], [-1.766, 7.331, 11.813], [-4.73, 10.332, 12.099], [-7.259, 14.171, 12.209], [-4.979, 13.048, 12.9], [-3.803, 8.187, 12.958], [-9.748, 14.067, 12.958], [-2.006, 10.014, 12.996], [0.917, 6.803, 12.971], [-1.154, 5.32, 13.048], [-6.904, 11.021, 13.221], [1.861, 4.76, 13.928], [-0.186, 2.652, 13.941], [-9.334, 11.642, 14.122], [-1.062, 7.99, 14.079], [-6.275, 8.721, 14.25], [-3.251, 5.718, 14.202], [-4.064, 10.754, 14.372], [-7.217, 13.712, 14.523], [-2.357, 3.586, 15.228], [-5.249, 6.587, 15.322], [-11.373, 12.659, 15.388], [-8.336, 9.65, 15.547], [2.75, 2.76, 15.633], [-0.213, 5.695, 15.591], [-6.176, 11.7, 15.782], [-3.175, 8.648, 15.699], [-2.665, 6.185, 16.586], [-5.613, 9.246, 16.731], [-8.701, 12.316, 16.683], [0.272, 3.236, 16.542], [-0.673, 8.219, 16.976], [-3.64, 11.279, 17.15], [-6.66, 14.315, 17.151], [2.287, 5.222, 16.954], [-2.25, 3.645, 17.965], [-5.219, 6.643, 18.038], [-8.261, 9.692, 18.16], [-11.313, 12.732, 18.009], [-0.365, 5.549, 18.229], [-3.321, 8.54, 18.302], [-6.386, 11.579, 18.362], [-9.407, 14.604, 18.267], [-3.162, 5.698, 19.384], [-6.194, 8.697, 19.441], [-9.25, 11.788, 19.414], [-0.177, 2.75, 19.356], [-1.267, 7.602, 19.631], [-4.305, 10.6, 19.667], [-7.346, 13.667, 19.651], [1.714, 4.635, 19.59], [-2.843, 3.044, 20.565], [-5.854, 6.033, 20.597], [-8.916, 9.043, 20.644], [-11.913, 12.11, 20.588], [-0.836, 5.058, 21.027], [-3.857, 8.068, 21.07], [-6.904, 11.066, 21.092], [-9.881, 14.097, 21.061], [-3.289, 5.622, 22.012], [-6.3, 8.628, 22.057], [-9.35, 11.643, 22.042], [-0.284, 2.594, 21.99], [-1.175, 7.734, 22.275], [-4.204, 10.752, 22.283], [-7.236, 13.763, 22.258], [1.833, 4.712, 22.239], [-2.368, 3.526, 23.304], [-5.366, 6.555, 23.349], [-8.383, 9.562, 23.35], [-11.438, 12.54, 23.374], [-0.242, 5.646, 23.603], [-3.237, 8.695, 23.637], [-6.275, 11.707, 23.643], [-9.306, 14.682, 23.656], [-2.669, 6.265, 24.594], [-5.666, 9.278, 24.632], [-8.737, 12.229, 24.628], [0.298, 3.19, 24.576], [-0.648, 8.254, 25.063], [-3.676, 11.282, 25.05], [-6.719, 14.234, 25.0], [2.29, 5.224, 25.025]]}}], "notes_on_the_results": {"notes": ["the search could add or remove atoms at the chemical potentials given, as if from a reservoir, and the interface energy includes what that gained; had the two crystals been their only source, with pure elements left over or the alloy's proportions shifted, the same cells would give 0.62 J/m², or less if those elements reacted in turn", "along (001) this ordered alloy is a stack of pure planes, and the search tried only three of each face's four endings, so which parent compound's layer meets the contact, and a surplus of up to a plane, may come from that limit or from only a slight preference"]}, "run_times": ["structure search with the learned potential PET-MAD, 2 runs (125 to 198 atoms): 718 to 910 s each on 16 vCPUs (AMD EPYC).", "r²SCAN relaxation in our DFT code (125 atoms): 179 s on 16 vCPUs (AMD EPYC).", "r²SCAN single point in our DFT code (125 atoms): 1,284 s on 16 vCPUs (Intel Xeon).", "r²SCAN relaxation in our DFT code (198 atoms): 249 s on 60 vCPUs (AMD EPYC).", "r²SCAN single point in our DFT code (198 atoms): 177 s on 60 vCPUs (AMD EPYC)."]}